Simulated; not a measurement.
{"formula": "CaAg2(CO3)2", "space_group": "P-3", "property": "band gap", "method": {"name": "HSE06, without phonons or spin–orbit coupling, but for the values that name the coupling", "program": "dft", "known_error": "In our tests on 80 compounds of Cu or Ag, HSE06 missed the measured gap by 0.35 eV on average, and was usually too narrow."}, "values": {"band_gap_eV": 3.94, "gap_type": "indirect", "valence_top_at": "L", "conduction_bottom_at": "Γ", "least_direct_gap_eV": 4.82, "least_direct_gap_at": "Γ", "band_gap_with_spin_orbit_eV": 3.92}, "structure": {"cell": {"a": 5.319, "c": 5.811}, "sites": [["Ag", "2d", "1/3", "2/3", 0.2888], ["Ca", "1a", 0, 0, 0], ["C", "2d", "1/3", "2/3", 0.7694], ["O", "6g", 0.1242, 0.4014, 0.7686]], "relaxed_in": "r²SCAN+rVV10", "starting_structure": "a calculated one from the Alexandria database"}, "ground_state": {"method": "r²SCAN+rVV10", "program": "dft", "energy_above_hull_meV_per_atom": 72, "band_gap_eV": 2.57, "magnetic_order": "none"}, "notes_on_the_results": {"notes": ["The gap with spin–orbit coupling is HSE06's, less the 0.02 eV that the coupling takes from the gap in r²SCAN on this structure."]}, "run_times": {"this_property": ["HSE06 single point with band energies (11 atoms, 81 k-points, bands at 2 k-points): 17 s on 16 vCPUs (AMD EPYC).", "r²SCAN single point, 2 runs (11 atoms): 5 s (81 k-points) and 14 s (324 k-points) on 4 vCPUs (AMD EPYC).", "r²SCAN single point with band energies, 2 runs (11 atoms, 81 k-points): 10 s (bands at 35 k-points) and 13 s (bands at 95 k-points) on 4 vCPUs (AMD EPYC).", "r²SCAN+SOC single point with band energies (11 atoms, 81 k-points, with a search for the band edges over many further k-points): 9 s on 16 vCPUs (AMD EPYC).", "Together these used 9.7 vCPU-minutes.", "Of these, the runs added for a study of the band edges with spin–orbit coupling (methods run: r²SCAN, r²SCAN+SOC) used 5.2 vCPU-minutes.", "A calculation may also rest on runs that weren't added for it."]}}